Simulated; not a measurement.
{"formula": "Rb2MgGeTe4", "space_group": "I-42m", "property": "refractive index and optical absorption", "method": {"name": "r²SCAN+rVV10 by independent particles, moved to HSE06's gap, without excitons, local fields, phonons or spin–orbit coupling", "program": "dft", "known_error": "In our tests on 54 crystals with direct gaps over 1.2 eV, it missed the refractive index measured below the gap by 3% on average, while Abbe numbers were about a quarter too high, and absorption near the edge was often only half the measured."}, "notes": ["If p, d or f levels of Te form a band edge, spin–orbit coupling mixes them, which can brighten a weak or forbidden transition, though not one that parity forbids.", "The onsets share the error of HSE06's gap. In our tests on 150 semiconductors to which it gave 1 to 4 eV, HSE06 missed the measured gap by 0.3 eV on average, and was up to about 1 eV too narrow in ionic ones.", "Coordinates of k are in the reciprocal axes of the conventional cell.", "The remaining notes are on the crystal's structure and ground state.", "Without spin–orbit coupling, a narrow gap in r²SCAN+rVV10 of a compound of Sb, Te, Hg or Tl can be too wide as well as too narrow.", "With spin–orbit coupling a gap in r²SCAN+rVV10 is usually too narrow, so it needn't be nearer the real one than the gap without."], "caution": "Some of these results are doubtful; see the notes after them.", "values": {"refractive_index_at_long_wavelengths": 2.48, "electronic_permittivity": 6.14, "refractive_index_at_589_nm": 2.83, "refractive_index_at_589_nm_by_polarisation": {"across c": 2.73, "along c": 3.01}, "birefringence_at_long_wavelengths": 0.203, "birefringence_at_589_nm": 0.278, "abbe_number": null, "onset_of_direct_absorption_at_1_per_μm_eV": 2.25, "onset_above_band_gap_eV": 0.73, "onset_of_direct_absorption_at_10_per_μm_eV": 2.58, "direct_absorption_at_589_nm_per_μm": 0.42, "efficiency_of_an_ideal_solar_cell_0.5_μm_thick_by_direct_absorption_percent": 12.3}, "structure": {"cell": {"a": 8.783, "c": 7.182}, "sites": [["Rb", "4c", 0, 0.5, 0], ["Mg", "2a", 0, 0, 0], ["Ge", "2b", 0, 0, 0.5], ["Te", "8i", 0.1643, 0.1643, 0.2723]], "relaxed_in": "r²SCAN+rVV10", "starting_structure": "a calculated one, made by putting other elements into a structure from the Materials Project or the Crystallography Open Database and relaxing it with the learned potential PET-OMat"}, "ground_state": {"method": "r²SCAN+rVV10", "program": "dft", "energy_above_hull_meV_per_atom": 0, "magnetic_order": "none"}, "notes_on_the_results": {"notes": ["Every transition is moved up by 0.49 eV, which makes the least direct gap 1.66 eV, as in HSE06. The band gap in HSE06 is 1.52 eV, and without phonons nothing is absorbed between the two.", "The transition across r²SCAN+rVV10's least direct gap, at the zone-boundary point k = (1, 0, 0), is forbidden or nearly so: its Kane energy 2|p|²/m is under 0.01 eV. The first transition at that point whose mean Kane energy is 1 eV or more lies 2.09 eV higher.", "Direct absorption that is under 1 per μm, but can still matter in a thick piece, begins at the least direct gap of 1.66 eV.", "The polarisations' onsets lie close together: their spread, from where one reaches 1 per μm to where all do, is 0.06 eV.", "Up to 9 eV, the mean ε₂, smoothed by 0.1 eV, has peaks of 6.6 at 3.1 eV, 11 at 4.8 eV and 8.9 at 6.2 eV.", "Light of 589 nm lies above the direct gap, so the index there is the real part of a complex one, which we haven't tested and which can change fast with the wavelength. The mean index rises by 0.4916 from 656 to 486 nm, for an Abbe number of 3.7, which doesn't count, since the crystal absorbs at or near those wavelengths.", "Sunlight (AM1.5G) offers 28.5 mA/cm² above the band gap of 1.52 eV, of which a film 500 nm thick on a mirror, with no reflection at its front, absorbs 11.2 by direct transitions. With only the radiative loss of a perfect absorber with that gap, a film's efficiency would be 12.3%.", "Spin–orbit coupling, which is left out, narrows the band gap by 0.26 eV, but hardly changes the least direct one."]}, "run_times": {"this_property": ["HSE06 single point with band energies (8 atoms, 63 k-points, bands at 4 k-points): 21 s on 16 vCPUs (AMD EPYC 9R45).", "r²SCAN+rVV10 single point with independent-particle optics (8 atoms, 4×4×4 k-mesh, 101 bands, k·p interpolation between the k-points): 37 s on 4 vCPUs (Intel Xeon).", "r²SCAN+rVV10 single point with independent-particle optics (8 atoms, 4×4×4 k-mesh, 1 k-point for the optics, 14 empty bands): 18 s on 4 vCPUs (Intel Xeon).", "Together these used 9.3 vCPU-minutes."]}}